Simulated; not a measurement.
{"formula": "Sr2BiSbS5", "space_group": "Cmc2_1", "property": "Mössbauer parameters", "of": {"nucleus": "121Sb"}, "method": {"name": "r²SCAN+rVV10", "program": "dft", "known_error": "In our tests its isomer shifts missed 16 measured ones by 0.5 mm/s on average, and its quadrupole couplings missed 83 measured ones of various elements, three of them Sb's, by 10% in the median."}, "notes": ["The parameters are for atoms at rest. Velocities are for the γ ray of 37.13 keV. The coupling is eQVzz, for the ground level's tabulated quadrupole moment Q of −543 mb (Stone, IAEA, INDC(NDS)-0833, 2021).", "The isomer shift is against InSb, from the density at the nucleus by a straight line that is fitted to the measured shifts of 16 sites. In our tests that line put InSb itself at +0.47 mm/s, and not at zero. How well it ranks similar crystals hasn't been tested.", "Spin–orbit coupling is left out, which can move the gradients at and beside Bi and Sb. In our tests it moved some heavy elements' by next to nothing, and Bi's in Bi₂Se₃ by over half.", "Where the asymmetry is near 1, the signs and Vzz's axis say little.", "The remaining notes are on the crystal's structure and ground state.", "Without spin–orbit coupling, the gap in r²SCAN+rVV10 of a compound of Pb, Bi or Po can be far wider than the real one, as it is in PbTe and Bi₂Te₃.", "With spin–orbit coupling a gap in r²SCAN+rVV10 is usually too narrow, so it needn't be nearer the real one than the gap without."], "values": {"sites": {"Sb": {"isomer_shift_mm_per_s": -7.48, "quadrupole_coupling_mm_per_s": 2.93, "Vzz_1e21_V_per_m2": -6.69, "asymmetry": 0.85, "Vzz_axis": "towards a neighbouring S"}}}, "structure": {"cell": {"a": 4.147, "b": 17.727, "c": 12.63}, "sites": [["Sr", "4a", 0, 0.1025, 0], ["Sr", "4a", 0, 0.1311, 0.3708], ["Bi", "4a", 0, 0.2191, 0.6499], ["Sb", "4a", 0, 0.4588, 0.223], ["S", "4a", 0, 0.0639, 0.5995], ["S", "4a", 0, 0.2718, 1.0013], ["S", "4a", 0, 0.3262, 0.3035], ["S", "4a", 0, 0.3697, 0.6827], ["S", "4a", 0, 0.4937, 0.9157]], "relaxed_in": "r²SCAN+rVV10", "starting_structure": "a calculated one from the Alexandria database"}, "ground_state": {"method": "r²SCAN+rVV10", "program": "dft", "energy_above_hull_meV_per_atom": 102, "magnetic_order": "none"}, "notes_on_the_results": {"notes": ["By Löwdin's projections, Sb's valence shell holds 1.88 s and 2.36 p electrons, of which the p orbital along the axis of Vzz holds 0.80 electrons, and the two across it 0.78 each on average. These counts move charge from anions to cations, so they compare only between sites with like neighbours, and to about 0.03 electron. In our tests an imbalance of under 0.2 electron followed the gradient poorly. In a few test crystals an s electron was worth about −19 mm/s of shift, and a p electron +1.", "The remaining notes are on the crystal's structure and ground state.", "Spin–orbit coupling takes the ground state's density of states at the Fermi level from 0.00 to 0.02 per eV per atom."]}, "run_times": {"this_property": ["r²SCAN+rVV10 single point with electric field gradients (18 atoms, 120 k-points): 18 s on 16 vCPUs (AMD EPYC).", "r²SCAN+rVV10 single point (18 atoms, 120 k-points): 12 s on 16 vCPUs (AMD EPYC).", "Together these used 8.0 vCPU-minutes."]}}